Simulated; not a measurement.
{"formula": "SrAg5Ga7", "space_group": "Imm2", "property": "electric field gradients and quadrupole couplings", "method": {"name": "r²SCAN", "program": "dft", "known_error": "In our tests on 74 crystals, 83 quadrupole couplings of various elements lay typically 10% from the measured ones, and within 25% four times in five, though small ones can be far off."}, "notes": ["The gradients are for atoms at rest. Vzz is the tensor's principal value of largest size. A coupling is the size of eQVzz/h, for the isotope's tabulated quadrupole moment Q (Stone, IAEA, INDC(NDS)-0833, 2021). A site's number counts its element's sites in the structure's order."], "caution": "Some of these results are doubtful; see the notes after them.", "structure": {"cell": {"a": 5.626, "b": 9.343, "c": 9.199}, "sites": [["Sr", "2a", 0, 0, 0], ["Ag", "2b", 0, 0.5, 0.2916], ["Ag", "8e", 0.2485, 0.2554, 0.7437], ["Ga", "2a", 0, 0, 0.3587], ["Ga", "2a", 0, 0, 0.6432], ["Ga", "2b", 0, 0.5, 0.7375], ["Ga", "4d", 0, 0.2803, 0.4923], ["Ga", "4d", 0, 0.3565, 0.0067]], "relaxed_in": "r²SCAN", "starting_structure": "a calculated one from the Alexandria database"}, "values": {"sites": {"Sr": {"Vzz_1e21_V_per_m2": -1.22, "asymmetry": 0.64, "isotope": "87Sr", "quadrupole_coupling_size_MHz": 8.99, "highest_NQR_line_MHz": 1.45}, "Ag1": {"Vzz_1e21_V_per_m2": -4.73, "asymmetry": 0.03}, "Ag2": {"Vzz_1e21_V_per_m2": -1.63, "asymmetry": 0.54}, "Ga1": {"Vzz_1e21_V_per_m2": 7.22, "asymmetry": 0.77, "Vzz_axis": "along a", "isotope": "69Ga", "quadrupole_coupling_size_MHz": 29.9, "highest_NQR_line_MHz": 16.3}, "Ga2": {"Vzz_1e21_V_per_m2": -6.71, "asymmetry": 0.64, "Vzz_axis": "along c (towards a neighbouring Ga)", "isotope": "69Ga", "quadrupole_coupling_size_MHz": 27.8, "highest_NQR_line_MHz": 14.8}, "Ga3": {"Vzz_1e21_V_per_m2": 4.44, "asymmetry": 0.13, "Vzz_axis": "along c", "isotope": "69Ga", "quadrupole_coupling_size_MHz": 18.4, "highest_NQR_line_MHz": 9.2}, "Ga4": {"Vzz_1e21_V_per_m2": 4.28, "asymmetry": 0.88, "Vzz_axis": "towards a neighbouring Ga", "isotope": "69Ga", "quadrupole_coupling_size_MHz": 17.7, "highest_NQR_line_MHz": 9.93}, "Ga5": {"Vzz_1e21_V_per_m2": 6.31, "asymmetry": 0.66, "Vzz_axis": "along a", "isotope": "69Ga", "quadrupole_coupling_size_MHz": 26.1, "highest_NQR_line_MHz": 14.0}}}, "ground_state": {"method": "r²SCAN", "program": "dft", "energy_above_hull_meV_per_atom": 79, "magnetic_order": "none"}, "notes_on_the_results": {"notes": ["By Löwdin's projections, Ga1's p orbital along the axis of Vzz holds 0.57 electrons, and the two across it 0.78 each on average; Ga2's p orbital along the axis of Vzz holds 0.83 electrons, and the two across it 0.69 each on average; Ga5's p orbital along the axis of Vzz holds 0.58 electrons, and the two across it 0.80 each on average. These counts move charge from anions to cations, so they compare only between sites with like neighbours, and to about 0.03 electron. In our tests such counts followed large changes of a gradient, but not always those of about 10%.", "At Sr, Ag1 and Ag2, a coarser mesh of k-points may change the gradient by up to a quarter, or by 0.04 × 10²¹ V/m² where it is small.", "Where the asymmetry is near 1, Vzz's sign and axis say little."]}, "run_times": {"this_property": ["r²SCAN single point with electric field gradients, 2 runs (13 atoms): 16 s (360 k-points) and 31 s (768 k-points) on 16 vCPUs (AMD EPYC).", "r²SCAN single point (13 atoms, 360 k-points): 23 s on 16 vCPUs (AMD EPYC).", "Together these used 19 vCPU-minutes."]}}